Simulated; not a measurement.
{"material": "amorphous SiO₂/largely crystalline HfO₂ with an oxide layer of 75% Ag and 25% Mo", "family": "dipole layers between amorphous silica and largely crystalline hafnia", "design": {"dopant": "Mo", "codopant": "Ag", "share": 75}, "added_cations_1e14_per_cm2": {"Ag": 5.44, "Mo": 1.81}, "method": "Learned potentials made this structure. NEP89 quenched the two films, and PET-MAD relaxed them, and then, with every mass set to 25 u, melted the middle of the stack at 5000 K, held it at 3200 K for 4.5 ps, cooled it to 1400 K in 9 ps and then to 100 K, and relaxed it. r²SCAN at 500 eV (PAW, Γ point, dipole correction) then relaxed it for up to 12 steps, towards 0.12 eV/Å. Atoms tagged 0 stayed where the potentials put them, and those tagged 2 moved as one body. The undoped stacks' and crystalline oxides' values were calculated beforehand in the DFT code, with the same PAW files. A threshold shift is the vacuum step of a blank, which is the same stack with a layer of HfO₂, less this stack's.", "check_against_measurements": "This method missed its check: for six elements, differences between mean shifts were 0.32 V off, where 0.25 was allowed and predicting no change gives 0.44. That supports a large change's direction, and not its size. The other quantities are unchecked. No measured shift was compared for Ag. No measured shift was compared for Mo.", "limits": "There is no silicon channel, gate metal or fixed charge, and the layer was put at the interface by hand. The potentials have no explicit long-range electrostatics. PET-MAD's energies favour large dipoles more than r²SCAN's do, so it probably exaggerates differences between layers. The slab's free faces can set its gap. The melt's height is fixed by an assumed volume for each oxide, which the added thickness mostly repeats.", "note": "This is one small glass. Its step scatters from glass to glass by 0.6 to 1.2 V, depending on the layer, so only the mean of many is a prediction. A state's shares are as the DFT code divides it among the atoms, and another division would give other shares.", "zero_of_the_shifts": "The blank only adds HfO₂ to HfO₂, which should shift nothing, yet its vacuum step lies 0.26 ± 0.05 V from that of the stack with no layer, for an unknown cause. So the zero of these shifts is unsure by about that much, and those from the blank were mostly more negative than the measured ones.", "threshold_shift_of_all_cells_V": {"mean": -0.892, "standard_error": 0.084, "cells": 124, "mean_from_the_stack_with_no_layer": -0.617}, "r2SCAN": {"vacuum_step_hafnia_less_silica_eV": -1.018, "slab_gap_eV": 1.937, "highest_filled_state_shares": {"Si": 0.0, "O": 0.6, "Hf": 0.03, "Mo": 0.0, "Ag": 0.37}, "lowest_empty_state_shares": {"Si": 0.0, "O": 0.36, "Hf": 0.04, "Mo": 0.47, "Ag": 0.13}, "threshold_shift_V": -0.386, "largest_force_left_eV_per_angstrom": 0.713, "dopants": {"Ag": {"effective_coordination_number": 2.24, "oxygen_bond_angstrom": 2.195, "share_of_its_oxygens_on_Si": 0.18, "share_of_its_oxygens_on_Hf": 0.73}, "Mo": {"effective_coordination_number": 4.68, "oxygen_bond_angstrom": 1.841, "share_of_its_oxygens_on_Si": 0.0, "share_of_its_oxygens_on_Hf": 0.8}}, "Si_O_Si_bridges": 48, "oxygens_on_one_Si": 1, "O_O_bonds": 0}, "structure_from_the_learned_potentials": {"cell_angstrom": [10.5, 10.5, 29.0], "elements": "Si O Si O O Si Si O Si O O O O Si O Si O O O O Si O Si O O Si Si Si O O O O Si O O Si O O O Si O O O Si O Si O O O O O O O Si Si O O O O O O O Si Si Si O Si O O Si O O O Hf O O O Hf Hf O Hf O O O O O O O O O O Hf O O O Hf O O O Hf O O O O O Hf O O O Hf O Hf O Hf Hf O Hf O O O O O Hf Hf O Hf Hf O O O Hf O Hf Hf O O Hf O O O Hf O Hf Hf O Mo Ag O Ag Ag O Mo O Ag O Ag O O O O Ag", "tags": "00001100011011111111101000011110101011010100110101001100111000000000110012211121221212212221111111212211222122122122121112221111221221122122211111111111111111111", "positions_angstrom": [[4.75, 7.036, 8.602], [2.42, 5.132, 5.857], [0.911, 1.338, 6.122], [9.968, 1.146, 5.352], [8.318, 0.679, 11.98], [7.34, 5.64, 9.258], [4.015, 5.354, 6.234], [6.361, 6.863, 8.812], [9.177, 10.267, 5.786], [10.273, 8.097, 9.878], [5.656, 0.615, 11.826], [8.077, 5.046, 7.955], [1.979, 3.847, 12.466], [4.26, 0.688, 10.989], [6.375, 4.651, 10.138], [0.157, 8.218, 11.464], [3.124, 4.453, 10.207], [9.655, 7.192, 12.28], [4.538, 0.779, 9.391], [2.15, 8.828, 9.236], [1.752, 4.676, 9.356], [4.184, 5.686, 7.843], [2.94, 8.457, 10.599], [8.884, 2.545, 8.067], [4.571, 6.675, 5.446], [6.017, 2.934, 6.209], [1.333, 4.062, 6.45], [7.006, 1.378, 11.363], [1.766, 7.839, 11.596], [7.348, 5.452, 12.51], [3.48, 9.811, 11.304], [9.097, 10.41, 7.426], [0.486, 3.569, 11.819], [2.568, 8.235, 5.465], [3.511, 2.055, 11.436], [8.727, 3.839, 7.094], [10.486, 9.762, 11.958], [7.032, 1.304, 9.734], [7.56, 3.459, 6.005], [8.876, 5.805, 11.86], [10.188, 4.301, 6.457], [6.993, 2.89, 11.952], [1.618, 2.688, 5.616], [0.97, 7.788, 8.818], [1.42, 6.237, 9.045], [9.853, 0.671, 11.442], [4.386, 8.223, 7.542], [3.347, 6.15, 14.752], [6.209, 0.022, 7.461], [9.834, 0.716, 9.838], [0.701, 8.116, 7.283], [10.209, 9.089, 5.265], [0.587, 3.96, 10.237], [3.372, 3.672, 11.61], [6.171, 10.5, 5.831], [0.667, 1.459, 7.721], [8.556, 5.98, 10.283], [4.77, 4.29, 12.229], [4.109, 7.423, 10.08], [5.818, 1.536, 5.37], [7.659, 10.104, 5.255], [1.819, 3.884, 7.972], [4.148, 8.184, 5.92], [5.887, 1.155, 8.571], [1.2, 8.951, 5.979], [4.926, 4.071, 5.817], [9.696, 1.158, 8.311], [5.078, 9.391, 5.33], [9.797, 4.555, 12.332], [6.33, 4.347, 11.733], [1.77, 10.483, 5.991], [5.759, 2.565, 7.78], [1.358, 9.63, 18.121], [4.28, 2.469, 23.32], [0.28, 9.472, 21.732], [6.614, 4.257, 20.105], [3.403, 6.007, 18.046], [5.257, 9.481, 19.656], [6.946, 7.719, 22.218], [7.731, 7.558, 16.688], [4.282, 5.968, 23.319], [3.137, 0.72, 23.742], [3.194, 0.628, 16.229], [5.579, 7.717, 23.69], [8.65, 4.468, 16.429], [0.282, 5.971, 21.732], [5.53, 9.471, 21.734], [1.761, 7.555, 16.58], [0.327, 4.219, 23.687], [8.056, 2.469, 21.929], [8.058, 5.969, 21.927], [2.567, 4.163, 18.479], [6.726, 7.622, 19.899], [9.442, 7.876, 19.779], [4.064, 4.273, 19.934], [5.201, 5.898, 19.582], [6.587, 2.484, 18.158], [1.405, 0.79, 20.073], [8.386, 4.219, 23.74], [10.299, 5.916, 19.641], [5.527, 2.47, 21.733], [3.138, 7.72, 23.741], [1.196, 2.497, 18.016], [9.187, 2.478, 17.875], [0.277, 2.468, 21.729], [9.532, 2.468, 23.316], [3.136, 4.22, 23.745], [3.912, 9.44, 18.087], [5.578, 4.218, 23.689], [9.534, 9.468, 23.32], [3.779, 2.568, 18.163], [9.531, 5.968, 23.317], [0.33, 0.72, 23.689], [7.765, 4.2, 18.284], [1.695, 4.219, 22.216], [2.808, 9.47, 21.93], [2.786, 0.743, 18.196], [5.53, 5.968, 21.732], [6.645, 0.732, 20.049], [9.326, 0.729, 19.735], [1.346, 4.204, 20.11], [8.388, 0.721, 23.744], [4.282, 9.469, 23.319], [6.945, 0.719, 22.218], [0.025, 2.648, 14.822], [0.047, 9.603, 19.637], [2.672, 7.907, 18.433], [9.158, 9.451, 17.942], [2.805, 2.47, 21.931], [2.809, 5.968, 21.93], [5.219, 2.497, 19.653], [5.578, 0.721, 23.691], [1.694, 0.718, 22.215], [10.452, 3.642, 16.534], [2.207, 4.155, 16.335], [8.057, 9.47, 21.936], [1.697, 7.719, 22.216], [6.691, 9.446, 18.243], [8.388, 7.716, 23.744], [0.329, 7.72, 23.688], [6.944, 4.219, 22.216], [9.298, 4.133, 19.782], [7.795, 0.799, 18.206], [10.463, 2.423, 19.646], [0.677, 5.331, 17.878], [1.952, 5.926, 15.793], [7.841, 5.911, 15.008], [4.193, 7.691, 19.861], [1.728, 1.528, 15.172], [5.291, 0.587, 16.017], [0.123, 1.991, 11.983], [7.997, 7.987, 18.343], [7.384, 0.569, 16.252], [0.203, 9.922, 16.148], [1.406, 7.656, 19.986], [8.896, 1.379, 15.15], [0.462, 5.612, 14.965], [4.136, 0.714, 19.796], [6.103, 5.392, 17.842], [8.521, 6.135, 18.585], [5.108, 5.827, 16.013]]}, "structure_after_r2SCAN": {"cell_angstrom": [10.5, 10.5, 29.0], "elements": "Si O Si O O Si Si O Si O O O O Si O Si O O O O Si O Si O O Si Si Si O O O O Si O O Si O O O Si O O O Si O Si O O O O O O O Si Si O O O O O O O Si Si Si O Si O O Si O O O Hf O O O Hf Hf O Hf O O O O O O O O O O Hf O O O Hf O O O Hf O O O O O Hf O O O Hf O Hf O Hf Hf O Hf O O O O O Hf Hf O Hf Hf O O O Hf O Hf Hf O O Hf O O O Hf O Hf Hf O Mo Ag O Ag Ag O Mo O Ag O Ag O O O O Ag", "tags": "00001100011011111111101000011110101011010100110101001100111000000000110012211121221212212221111111212211222122122122121112221111221221122122211111111111111111111", "positions_angstrom": [[4.75, 7.036, 8.602], [2.42, 5.132, 5.857], [0.911, 1.338, 6.122], [9.968, 1.146, 5.352], [8.352, 0.69, 11.95], [7.348, 5.656, 9.232], [4.015, 5.354, 6.234], [6.361, 6.863, 8.812], [9.177, 10.267, 5.786], [10.281, 8.16, 9.861], [5.68, 0.63, 11.816], [8.077, 5.046, 7.955], [2.164, 3.952, 12.458], [4.276, 0.689, 10.984], [6.44, 4.604, 10.076], [0.156, 8.264, 11.446], [3.206, 4.461, 10.113], [9.575, 7.299, 12.233], [4.55, 0.751, 9.384], [2.166, 8.814, 9.23], [1.741, 4.648, 9.399], [4.184, 5.686, 7.843], [2.947, 8.456, 10.602], [8.884, 2.545, 8.067], [4.571, 6.675, 5.446], [6.017, 2.934, 6.209], [1.333, 4.062, 6.45], [7.033, 1.388, 11.35], [1.753, 7.852, 11.587], [7.332, 5.53, 12.384], [3.488, 9.814, 11.302], [9.097, 10.41, 7.426], [0.544, 3.624, 12.108], [2.568, 8.235, 5.465], [3.545, 2.07, 11.395], [8.727, 3.839, 7.094], [10.527, 9.801, 11.969], [7.038, 1.31, 9.721], [7.56, 3.459, 6.005], [8.856, 5.89, 11.762], [10.188, 4.301, 6.457], [7.058, 2.903, 11.934], [1.618, 2.688, 5.616], [0.97, 7.788, 8.818], [1.386, 6.223, 9.057], [9.893, 0.698, 11.418], [4.386, 8.223, 7.542], [3.707, 6.815, 13.858], [6.209, 0.022, 7.461], [9.839, 0.689, 9.82], [0.701, 8.116, 7.283], [10.209, 9.089, 5.265], [0.703, 3.953, 10.418], [3.457, 3.703, 11.52], [6.171, 10.5, 5.831], [0.667, 1.459, 7.721], [8.56, 6.103, 10.196], [4.845, 4.293, 12.163], [4.117, 7.425, 10.08], [5.818, 1.536, 5.37], [7.659, 10.104, 5.255], [1.819, 3.884, 7.972], [4.148, 8.184, 5.92], [5.887, 1.155, 8.571], [1.2, 8.951, 5.979], [4.926, 4.071, 5.817], [9.696, 1.158, 8.311], [5.078, 9.391, 5.33], [9.758, 4.671, 12.22], [6.389, 4.354, 11.676], [1.77, 10.483, 5.991], [5.759, 2.565, 7.78], [1.702, 10.321, 17.306], [4.592, 3.18, 22.506], [0.592, 10.184, 20.918], [6.945, 4.978, 19.286], [3.739, 6.709, 17.206], [5.577, 10.199, 18.849], [7.258, 8.43, 21.404], [8.054, 8.392, 15.922], [4.595, 6.679, 22.505], [3.449, 1.431, 22.928], [3.508, 1.289, 15.434], [5.891, 8.429, 22.876], [9.01, 5.145, 15.611], [0.594, 6.682, 20.918], [5.843, 10.183, 20.92], [2.181, 8.258, 15.715], [0.64, 4.93, 22.873], [8.368, 3.18, 21.115], [8.371, 6.681, 21.113], [2.921, 4.856, 17.664], [7.059, 8.313, 19.094], [9.749, 8.595, 19.022], [4.398, 4.985, 19.114], [5.533, 6.606, 18.768], [6.943, 3.204, 17.348], [1.731, 1.501, 19.248], [8.699, 4.931, 22.926], [10.641, 6.623, 18.833], [5.84, 3.182, 20.919], [3.451, 8.432, 22.927], [1.547, 3.209, 17.185], [9.55, 3.204, 17.066], [0.589, 3.18, 20.915], [9.844, 3.18, 22.502], [3.448, 4.931, 22.931], [4.26, 10.142, 17.273], [5.89, 4.93, 22.875], [9.847, 10.18, 22.506], [4.135, 3.267, 17.343], [9.844, 6.68, 22.503], [0.642, 1.432, 22.875], [8.121, 4.907, 17.478], [2.007, 4.931, 21.402], [3.121, 10.182, 21.116], [3.118, 1.45, 17.384], [5.843, 6.68, 20.918], [6.963, 1.472, 19.246], [9.664, 1.447, 18.935], [1.677, 4.918, 19.291], [8.701, 1.433, 22.93], [4.594, 10.181, 22.505], [7.257, 1.431, 21.404], [0.357, 3.44, 13.889], [0.382, 10.317, 18.821], [3.014, 8.616, 17.603], [9.516, 10.164, 17.157], [3.118, 3.182, 21.117], [3.122, 6.68, 21.116], [5.565, 3.204, 18.836], [5.891, 1.432, 22.877], [2.007, 1.43, 21.401], [10.826, 4.398, 15.701], [2.637, 4.844, 15.529], [8.369, 10.181, 21.122], [2.009, 8.431, 21.402], [7.048, 10.178, 17.493], [8.7, 8.428, 22.93], [0.642, 8.432, 22.874], [7.257, 4.931, 21.402], [9.626, 4.848, 18.991], [8.146, 1.511, 17.415], [10.803, 3.142, 18.825], [1.005, 5.991, 17.048], [2.382, 6.604, 14.98], [8.177, 6.81, 14.473], [4.514, 8.394, 19.044], [2.061, 2.207, 14.371], [5.636, 1.27, 15.243], [0.191, 1.986, 11.938], [8.344, 8.705, 17.596], [7.752, 1.265, 15.479], [0.555, 10.546, 15.279], [1.724, 8.336, 19.143], [9.261, 2.078, 14.38], [0.851, 6.233, 14.229], [4.461, 1.425, 18.986], [6.451, 6.112, 17.028], [8.897, 6.856, 17.736], [5.443, 6.425, 15.173]]}, "run_times": ["melt and quench of 2 cells with the learned potential PET-MAD, 64 runs (161 atoms): 1,907 to 6,423 s each on 4 vCPUs (AMD EPYC, Intel Xeon).", "r²SCAN relaxation, 124 runs (161 atoms): 119 to 1,151 s each on 16 vCPUs (AMD EPYC, Intel Xeon).", "HSE06 single point, 4 runs (161 atoms): 482 to 932 s each on 16 vCPUs (AMD EPYC, Intel Xeon)."]}